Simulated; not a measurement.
{"material": "amorphous SiO₂/largely crystalline HfO₂ with an oxide layer of 75% Mo and 25% Te", "family": "dipole layers between amorphous silica and largely crystalline hafnia", "design": {"dopant": "Te", "codopant": "Mo", "share": 75}, "added_cations_1e14_per_cm2": {"Mo": 5.44, "Te": 1.81}, "method": "Learned potentials made this structure. NEP89 quenched the two films, and PET-MAD relaxed them, and then, with every mass set to 25 u, melted the middle of the stack at 5000 K, held it at 3200 K for 4.5 ps, cooled it to 1400 K in 9 ps and then to 100 K, and relaxed it. r²SCAN at 500 eV (PAW, Γ point, dipole correction) then relaxed it for up to 12 steps, towards 0.12 eV/Å. Atoms tagged 0 stayed where the potentials put them, and those tagged 2 moved as one body. The undoped stacks' and crystalline oxides' values were calculated beforehand in the DFT code, with the same PAW files. A threshold shift is the vacuum step of a blank, which is the same stack with a layer of HfO₂, less this stack's.", "check_against_measurements": "This method missed its check: for six elements, differences between mean shifts were 0.32 V off, where 0.25 was allowed and predicting no change gives 0.44. That supports a large change's direction, and not its size. The other quantities are unchecked. No measured shift was compared for Mo. No measured shift was compared for Te.", "limits": "There is no silicon channel, gate metal or fixed charge, and the layer was put at the interface by hand. The potentials have no explicit long-range electrostatics. PET-MAD's energies favour large dipoles more than r²SCAN's do, so it probably exaggerates differences between layers. The slab's free faces can set its gap. The melt's height is fixed by an assumed volume for each oxide, which the added thickness mostly repeats.", "note": "This is one small glass. Its step scatters from glass to glass by 0.6 to 1.2 V, depending on the layer, so only the mean of many is a prediction. A state's shares are as the DFT code divides it among the atoms, and another division would give other shares.", "zero_of_the_shifts": "The blank only adds HfO₂ to HfO₂, which should shift nothing, yet its vacuum step lies 0.26 ± 0.05 V from that of the stack with no layer, for an unknown cause. So the zero of these shifts is unsure by about that much, and those from the blank were mostly more negative than the measured ones.", "threshold_shift_of_all_cells_V": {"mean": -0.479, "standard_error": 0.072, "cells": 123, "mean_from_the_stack_with_no_layer": -0.195}, "r2SCAN": {"vacuum_step_hafnia_less_silica_eV": -0.021, "slab_gap_eV": 1.31, "highest_filled_state_shares": {"Si": 0.0, "O": 0.94, "Hf": 0.06, "Mo": 0.0, "Te": 0.0}, "lowest_empty_state_shares": {"Si": 0.03, "O": 0.41, "Hf": 0.0, "Mo": 0.57, "Te": 0.0}, "threshold_shift_V": -1.139, "largest_force_left_eV_per_angstrom": 0.614, "dopants": {"Mo": {"effective_coordination_number": 4.01, "oxygen_bond_angstrom": 1.794, "share_of_its_oxygens_on_Si": 0.16, "share_of_its_oxygens_on_Hf": 0.6}, "Te": {"effective_coordination_number": 3.42, "oxygen_bond_angstrom": 1.956, "share_of_its_oxygens_on_Si": 0.67, "share_of_its_oxygens_on_Hf": 0.17}}, "Si_O_Si_bridges": 44, "oxygens_on_one_Si": 9, "O_O_bonds": 0}, "structure_from_the_learned_potentials": {"cell_angstrom": [10.5, 10.5, 31.0], "elements": "Si Si O O Si O Si O Si Si O O O O O O Si O O Si O O Si O O O O O Si O O O O Si O O Si Si O O Si O Si Si O O Si Si O O O O O O Si O O O O O O O Si O O Si O Si Si O O Si O O O O O O Hf O Hf O O O Hf O O O O O O O Hf O O Hf O O O Hf O Hf Hf Hf Hf O Hf O Hf Hf O Hf O O O O O Hf O O Hf Hf O O Hf Hf O O O O O O O O O Hf Hf O O O Hf O Hf Hf O O O O O Mo Mo O O Te O O O O O O O Mo Mo Mo O O O O O O Te O Mo O", "tags": "010100001110000111011110010011111110011000011100010101100011100111101110222111122111211111221222111121221221211221212112212121111211122211211112111111111111111111111111111111", "positions_angstrom": [[4.026, 0.804, 6.193], [8.449, 3.06, 11.93], [7.85, 9.579, 5.347], [7.606, 6.964, 9.911], [6.425, 9.243, 6.105], [7.815, 1.216, 8.561], [9.622, 6.257, 6.022], [5.628, 2.714, 8.84], [4.571, 8.008, 10.577], [2.742, 2.592, 10.721], [1.349, 5.524, 11.747], [0.784, 2.546, 5.502], [5.471, 4.987, 5.553], [0.204, 5.222, 5.322], [9.85, 6.064, 7.641], [5.11, 7.591, 9.097], [6.824, 1.967, 9.684], [1.559, 9.94, 9.447], [6.724, 6.075, 7.614], [6.306, 6.469, 9.08], [10.416, 4.403, 9.775], [3.594, 3.883, 10.268], [0.449, 4.274, 11.302], [9.876, 7.841, 5.675], [8.093, 5.905, 5.513], [5.344, 2.015, 13.467], [2.8, 4.302, 5.441], [1.184, 4.244, 7.515], [7.521, 8.262, 10.884], [6.111, 1.121, 10.938], [1.561, 6.293, 9.227], [2.267, 1.946, 9.34], [8.193, 2.897, 18.068], [4.741, 4.049, 9.128], [5.723, 5.141, 9.781], [3.598, 0.368, 7.726], [8.024, 10.09, 8.47], [1.993, 6.621, 10.769], [3.59, 6.78, 11.021], [4.524, 2.376, 6.037], [1.084, 0.961, 5.805], [5.212, 10.276, 5.72], [9.383, 9.387, 5.917], [8.453, 8.652, 13.751], [9.621, 4.131, 12.169], [3.617, 1.582, 11.583], [1.238, 4.073, 5.903], [2.177, 0.593, 8.515], [4.113, 4.438, 7.694], [5.207, 4.678, 13.783], [6.049, 7.687, 5.706], [3.634, 9.326, 10.707], [2.629, 0.649, 5.324], [8.057, 9.522, 9.994], [6.117, 3.309, 14.021], [6.734, 9.429, 7.707], [9.28, 9.691, 7.522], [1.032, 0.646, 7.393], [7.819, 3.006, 10.448], [1.385, 2.957, 11.538], [1.341, 8.038, 11.218], [10.432, 10.447, 5.224], [4.257, 4.004, 6.136], [7.389, 3.423, 13.026], [7.238, 9.87, 13.48], [2.024, 9.443, 10.885], [9.21, 1.58, 12.155], [0.467, 5.274, 8.535], [5.022, 1.068, 12.189], [1.326, 6.582, 18.74], [4.122, 0.972, 17.517], [6.55, 6.152, 6.02], [5.507, 9.834, 24.964], [7.973, 8.415, 23.622], [2.957, 9.958, 25.078], [7.113, 0.402, 21.426], [9.764, 0.67, 19.553], [0.291, 1.282, 23.075], [0.77, 1.47, 20.623], [10.48, 9.985, 25.121], [9.809, 1.411, 24.768], [2.334, 2.856, 16.677], [8.425, 5.557, 16.374], [9.591, 8.243, 19.96], [9.576, 4.748, 24.635], [9.716, 9.832, 13.84], [2.997, 8.388, 19.899], [5.19, 9.149, 17.452], [6.07, 1.625, 19.227], [10.487, 4.802, 22.887], [3.068, 6.615, 25.005], [7.997, 4.563, 23.451], [5.127, 1.12, 21.1], [0.572, 3.074, 24.914], [8.442, 6.441, 25.096], [6.728, 10.019, 23.395], [5.09, 7.651, 14.032], [2.64, 8.55, 16.862], [5.494, 4.89, 22.987], [8.814, 4.346, 21.527], [5.536, 1.359, 23.159], [4.821, 8.271, 20.909], [4.212, 8.297, 24.516], [1.902, 3.07, 23.389], [9.587, 9.507, 18.233], [2.725, 8.324, 23.102], [1.613, 10.021, 23.471], [9.971, 0.792, 16.963], [4.264, 1.111, 24.769], [7.966, 1.541, 20.044], [4.466, 6.286, 20.788], [9.634, 8.09, 24.673], [0.382, 6.5, 24.977], [4.675, 9.932, 22.191], [2.802, 4.862, 23.161], [0.502, 6.18, 16.08], [5.789, 1.801, 25.776], [5.486, 4.646, 20.914], [5.613, 7.902, 22.841], [8.659, 3.02, 25.477], [6.938, 6.389, 23.578], [3.049, 9.899, 18.491], [8.047, 0.931, 24.047], [7.675, 10.327, 18.572], [4.331, 4.998, 24.67], [6.725, 4.373, 17.248], [9.675, 5.296, 20.006], [1.464, 6.433, 21.317], [1.331, 10.122, 21.398], [3.488, 3.075, 24.839], [0.247, 8.233, 23.04], [0.423, 3.073, 18.855], [10.113, 3.448, 16.083], [5.56, 6.827, 24.952], [2.742, 1.206, 23.247], [1.695, 6.525, 23.407], [1.204, 4.854, 20.053], [3.14, 5.851, 16.725], [6.02, 4.354, 25.456], [1.527, 3.25, 21.337], [1.056, 8.294, 20.524], [6.558, 8.151, 20.002], [7.95, 6.904, 19.644], [6.849, 2.868, 24.537], [8.449, 7.672, 17.723], [4.411, 2.996, 20.984], [10.34, 8.58, 16.551], [9.496, 2.502, 21.134], [7.573, 8.215, 15.153], [9.324, 7.085, 16.07], [0.048, 0.67, 13.013], [7.156, 3.3, 21.009], [2.408, 1.328, 19.264], [6.283, 6.187, 14.431], [4.714, 10.16, 12.949], [5.851, 5.944, 16.215], [6.727, 5.302, 19.06], [2.798, 4.153, 19.057], [4.681, 10.154, 19.712], [5.954, 8.302, 11.373], [8.418, 8.091, 12.197], [1.911, 6.928, 17.058], [5.984, 0.166, 17.833], [3.332, 2.739, 18.023], [1.053, 9.467, 18.79], [6.536, 0.635, 16.256], [7.534, 6.065, 21.523], [0.725, 1.602, 14.2], [1.439, 10.477, 12.02], [9.498, 7.372, 14.255], [5.687, 9.508, 14.532], [4.926, 3.516, 17.65], [9.89, 2.505, 17.449], [6.676, 3.322, 15.501]]}, "structure_after_r2SCAN": {"cell_angstrom": [10.5, 10.5, 31.0], "elements": "Si Si O O Si O Si O Si Si O O O O O O Si O O Si O O Si O O O O O Si O O O O Si O O Si Si O O Si O Si Si O O Si Si O O O O O O Si O O O O O O O Si O O Si O Si Si O O Si O O O O O O Hf O Hf O O O Hf O O O O O O O Hf O O Hf O O O Hf O Hf Hf Hf Hf O Hf O Hf Hf O Hf O O O O O Hf O O Hf Hf O O Hf Hf O O O O O O O O O Hf Hf O O O Hf O Hf Hf O O O O O Mo Mo O O Te O O O O O O O Mo Mo Mo O O O O O O Te O Mo O", "tags": "010100001110000111011110010011111110011000011100010101100011100111101110222111122111211111221222111121221221211221212112212121111211122211211112111111111111111111111111111111", "positions_angstrom": [[4.026, 0.804, 6.193], [8.444, 3.171, 11.87], [7.85, 9.579, 5.347], [7.63, 6.949, 9.931], [6.425, 9.243, 6.105], [7.815, 1.216, 8.561], [9.622, 6.257, 6.022], [5.628, 2.714, 8.84], [4.609, 8.026, 10.606], [2.751, 2.593, 10.751], [1.407, 5.519, 11.735], [0.784, 2.546, 5.502], [5.471, 4.987, 5.553], [0.204, 5.222, 5.322], [9.85, 6.064, 7.641], [5.157, 7.617, 9.121], [6.858, 2.009, 9.68], [1.624, 9.873, 9.394], [6.724, 6.075, 7.614], [6.327, 6.47, 9.094], [10.446, 4.398, 9.778], [3.568, 3.886, 10.243], [0.471, 4.296, 11.312], [9.876, 7.841, 5.675], [8.093, 5.905, 5.513], [5.416, 2.118, 13.513], [2.8, 4.302, 5.441], [1.184, 4.244, 7.515], [7.564, 8.254, 10.906], [6.165, 1.224, 10.966], [1.562, 6.3, 9.221], [2.254, 1.907, 9.392], [8.659, 3.059, 17.952], [4.74, 4.046, 9.13], [5.719, 5.144, 9.775], [3.598, 0.368, 7.726], [8.024, 10.09, 8.47], [2.024, 6.631, 10.759], [3.62, 6.788, 11.001], [4.524, 2.376, 6.037], [1.084, 0.961, 5.805], [5.212, 10.276, 5.72], [9.383, 9.387, 5.917], [8.54, 8.77, 13.715], [9.63, 4.219, 12.164], [3.667, 1.644, 11.629], [1.238, 4.073, 5.903], [2.177, 0.593, 8.515], [4.113, 4.438, 7.694], [5.192, 4.81, 13.856], [6.049, 7.687, 5.706], [3.665, 9.338, 10.75], [2.629, 0.649, 5.324], [8.07, 9.511, 9.987], [6.166, 3.474, 13.971], [6.734, 9.429, 7.707], [9.28, 9.691, 7.522], [1.032, 0.646, 7.393], [7.912, 3.052, 10.349], [1.37, 2.948, 11.548], [1.368, 8.042, 11.222], [10.432, 10.447, 5.224], [4.257, 4.004, 6.136], [7.266, 3.64, 12.787], [7.36, 9.994, 13.364], [2.047, 9.445, 10.871], [9.193, 1.704, 12.198], [0.467, 5.274, 8.535], [5.092, 1.153, 12.241], [1.939, 6.874, 18.617], [4.58, 1.173, 17.462], [6.55, 6.152, 6.02], [6.07, 10.114, 24.873], [8.535, 8.694, 23.531], [3.52, 10.237, 24.986], [7.64, 0.655, 21.332], [10.29, 0.906, 19.45], [0.856, 1.581, 22.976], [1.241, 1.736, 20.592], [11.043, 10.265, 25.029], [10.371, 1.691, 24.676], [2.701, 2.956, 16.58], [8.563, 5.671, 16.2], [10.088, 8.461, 19.818], [10.138, 5.028, 24.544], [9.797, 9.973, 13.806], [3.489, 8.671, 19.912], [5.704, 9.36, 17.459], [6.577, 1.871, 19.145], [11.037, 5.066, 22.798], [3.631, 6.895, 24.914], [8.559, 4.842, 23.36], [5.642, 1.386, 21.048], [1.135, 3.354, 24.823], [9.004, 6.72, 25.004], [7.291, 10.299, 23.303], [5.119, 7.79, 14.122], [3.194, 8.951, 16.815], [6.063, 5.15, 22.895], [9.359, 4.597, 21.444], [6.099, 1.638, 23.068], [5.338, 8.524, 20.856], [4.774, 8.577, 24.425], [2.464, 3.35, 23.297], [10.142, 9.73, 18.106], [3.287, 8.604, 23.01], [2.176, 10.3, 23.38], [10.468, 0.952, 16.85], [4.826, 1.391, 24.677], [8.482, 1.784, 19.944], [4.995, 6.538, 20.709], [10.196, 8.37, 24.581], [0.944, 6.78, 24.885], [5.207, 10.193, 22.156], [3.365, 5.142, 23.07], [0.596, 6.143, 16.358], [6.352, 2.081, 25.685], [6.004, 4.894, 20.834], [6.177, 8.162, 22.746], [9.222, 3.3, 25.385], [7.5, 6.669, 23.487], [3.564, 10.154, 18.483], [8.61, 1.21, 23.956], [8.212, 10.536, 18.462], [4.894, 5.278, 24.579], [7.066, 4.492, 17.179], [10.198, 5.533, 19.894], [1.974, 6.682, 21.222], [1.828, 10.393, 21.323], [4.051, 3.355, 24.748], [0.8, 8.495, 22.934], [0.87, 3.318, 18.729], [10.498, 3.614, 15.958], [6.123, 7.107, 24.861], [3.304, 1.486, 23.156], [2.258, 6.804, 23.316], [1.725, 5.127, 19.92], [3.108, 6.426, 16.034], [6.583, 4.633, 25.365], [2.023, 3.543, 21.226], [1.542, 8.548, 20.481], [7.076, 8.39, 19.931], [8.434, 7.132, 19.562], [7.412, 3.148, 24.446], [8.919, 7.903, 17.576], [4.913, 3.258, 20.924], [11.026, 8.583, 16.492], [9.984, 2.729, 21.069], [7.542, 8.359, 15.03], [9.648, 7.061, 16.057], [0.104, 0.808, 12.963], [7.689, 3.57, 20.903], [2.877, 1.569, 19.228], [6.302, 6.313, 14.472], [4.836, 10.226, 12.947], [5.994, 6.053, 16.271], [7.219, 5.517, 18.942], [3.259, 4.38, 18.889], [5.221, 10.407, 19.676], [5.998, 8.285, 11.404], [8.5, 8.099, 12.199], [2.157, 7.497, 16.924], [6.5, 0.383, 17.79], [3.712, 2.894, 17.925], [1.558, 9.686, 18.714], [6.967, 0.878, 16.207], [8.089, 6.315, 21.421], [0.821, 1.719, 14.14], [1.429, 10.539, 11.92], [9.674, 7.586, 14.303], [5.879, 9.614, 14.534], [5.307, 3.656, 17.548], [10.36, 2.684, 17.341], [6.934, 3.545, 15.351]]}, "run_times": ["melt and quench of 2 cells with the learned potential PET-MAD, 64 runs (174 atoms): 2,649 to 7,517 s each on 4 vCPUs (AMD EPYC, Intel Xeon).", "r²SCAN relaxation, 128 runs (174 atoms): 119 to 996 s each on 16 vCPUs (AMD EPYC, Intel Xeon).", "HSE06 single point, 4 runs (174 atoms): 611 to 1,104 s each on 16 vCPUs (AMD EPYC, Intel Xeon)."]}